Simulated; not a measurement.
{"formula": "ScS", "space_group": "Fm-3m", "property": "orbital make-up of the electronic states", "method": {"name": "r²SCAN, with Löwdin's projections of the states", "program": "our DFT code", "known_error": "In our tests on 61 crystals, our DFT code and VASP agreed within 0.05 eV on a centre and 1 point on a share nine times in ten, but another choice of orbitals often changes a share by 10 to 60% of itself, and typically moves a centre by 0.1 eV, or by 0.3 for an early metal's d and 0.7 for a metal's p."}, "notes": ["Our DFT code projects the states on free atoms' orbitals, made orthogonal by Löwdin's method, and our own script averages over energy, so counts and shares are approximate.", "A shell's centre is the mean energy of the middle 80% of its filled states, over all its element's atoms, and its marks are the means around their 10% and 90% points. Its count includes its share of the bonds, so a formally empty shell has one too.", "Energies are from the Fermi level, and states are counted down to −17 eV. A shell may have gaps between its marks, so its centre is a mean and needn't be a level. Weight in a distant band can pull a mark far out, and the centre too.", "Densities of states are of both spins, and are converged to about 5%, except beside narrow peaks and in dips. Those at the Fermi level are averaged over about 0.1 eV, so beside a steep edge they take in its tail.", "The rest of the states lies in shells that aren't named, such as most elements' outer s, or in no orbital, as between the atoms. Most metals' empty p shells aren't projected on, so their neighbours' counts and shares take in part of that weight.", "The d shell of Sc is wide enough to take in part of the neighbours' states, so its weight in the filled states and at the Fermi level can be too high.", "The remaining notes are on the crystal's structure and ground state.", "A real form can lie above another if it is made at high pressure or temperature. DFT can also misrank two forms, as r²SCAN puts rutile above anatase, and hcp Co above bcc."], "caution": "The crystal's structure or ground state is in some doubt; see the notes after the results.", "structure": {"cell": {"a": 5.209}, "sites": [["Sc", "4a", 0, 0, 0], ["S", "4b", 0.5, 0.5, 0.5]], "relaxed_in": "r²SCAN", "starting_structure": "a calculated one from the Materials Project"}, "values": {"filled_shells": {"Sc 3d": {"electrons_per_atom": 2.0, "centre_eV": null, "lower_mark_eV": null, "upper_mark_eV": -0.2}, "S 3p": {"electrons_per_atom": 4.8, "centre_eV": -5.7, "lower_mark_eV": -7.1, "upper_mark_eV": -4.6}}, "states_at_the_fermi_level_per_eV_per_atom": 0.51, "mean_states_per_eV_per_atom_in_ranges_from_the_fermi_level": {"−1.5 to 0 eV": 0.3, "−0.3 to 0 eV": 0.48, "0 to 0.3 eV": 0.57, "0 to 1.5 eV": 0.96}, "shares_at_the_fermi_level_percent": {"Sc 3d": 86, "S 3p": 6, "the rest": 8}, "states_at_the_fermi_level_per_eV_per_atom_of_its_element": {"Sc 3d": 0.88, "S 3p": 0.066}}, "ground_state": {"method": "r²SCAN", "program": "our DFT code", "energy_above_hull_meV_per_atom": 16, "magnetic_order": "none"}, "notes_on_the_results": {"notes": ["Part of Sc 3d lies far down, among the s bands, which pull its lower mark down to −10.1 eV, and can pull its centre too, which comes out at −3.65 eV, so neither is given as a value.", "Within 1.5 eV of the Fermi level the density of states, per eV and atom and averaged over about 0.1 eV, is highest (1.64) at the upper end of that range. Within 1.5 eV of the Fermi level it is lowest (0.13) at the lower end of that range.", "The remaining notes are on the crystal's structure and ground state.", "The crystal lies 16 meV per atom above another structure of this formula, one built by analogy with a form of ScTe, in space group P6_3/mmc."]}, "run_times": {"this_property": ["Our DFT code, r²SCAN single point with density of states (2 atoms, 12×12×12 k-mesh, 22×22×22 k-mesh for the density of states): 6 s on 4 vCPUs (Intel Xeon)."]}}